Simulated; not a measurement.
{"formula": "Ti2Fe2CoPtAl2", "space_group": "P-4m2", "property": "Bader charges", "method": {"name": "r²SCAN, with Bader's analysis of the density", "program": "our DFT code", "known_error": "In our tests on over 100 crystals, our DFT code's and VASP's mean charges of an element differed by 0.01 e in the median, and by about 0.3 e at most, in perchlorates, where our DFT code's match a calculation with all the electrons."}, "notes": ["Sites are numbered by element in the order of the structure's list, and are given only where an element's atoms differ by 0.05 e or more.", "A Bader charge is not an oxidation state: in a salt it's usually smaller, and in an alloy it also counts how the atoms share the space.", "Our own script averages the atoms' charges, and gives any maximum of the density on a bond between two like atoms of a non-metal or metalloid to those atoms.", "Electrons between the atoms, as in an electride, count as an atom's unless the density has a maximum there.", "The values leave out spin–orbit coupling.", "The remaining notes are on the crystal's structure and ground state.", "r²SCAN puts the magnetic metals Cr, Fe and Co too low in energy beside many of their compounds, so one that has been made can seem unstable, most of all where that element is among its competing phases.", "r²SCAN can give a metal moments that are too large, or that the real one lacks, and can choose the wrong order."], "caution": "The crystal's structure or ground state is in some doubt; see the notes after the results.", "structure": {"cell": {"a": 4.172, "c": 5.987}, "sites": [["Ti", "2g", 0, 0.5, 0.2366], ["Fe", "1a", 0, 0, 0], ["Fe", "1c", 0.5, 0.5, 0.5], ["Co", "1b", 0.5, 0.5, 0], ["Pt", "1d", 0, 0, 0.5], ["Al", "2g", 0, 0.5, 0.7585]], "relaxed_in": "r²SCAN", "starting_structure": "a calculated one from the Open Quantum Materials Database"}, "values": {"mean_charges_e": {"Ti": 1.39, "Fe": -1.0, "Co": -1.63, "Pt": -2.6, "Al": 1.72}, "charges_of_unlike_sites_e": {"Fe1": -1.24, "Fe2": -0.75}, "mean_basin_volumes_Å3": {"Ti": 9.2, "Fe": 15.6, "Co": 17.4, "Pt": 24.3, "Al": 6.5}}, "ground_state": {"method": "r²SCAN", "program": "our DFT code", "energy_above_hull_meV_per_atom": 9, "magnetic_order": "antiferromagnetic"}, "notes_on_the_results": {"notes": ["The remaining notes are on the crystal's structure and ground state.", "In its magnetic order, a distortion strains the crystal by up to 0.9%, which is averaged out in the structure that is given."]}, "run_times": {"this_property": ["Our DFT code, r²SCAN single point with Bader charges (16 atoms, 432 k-points, spin-polarised): 2.9 min on 16 vCPUs (AMD EPYC)."]}}